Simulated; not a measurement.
{"formula": "TaS2", "space_group": "R-3m", "property": "electric field gradients and quadrupole couplings", "method": {"name": "r²SCAN+rVV10", "program": "dft", "known_error": "In our tests on 74 crystals, 83 quadrupole couplings of various elements lay typically 10% from the measured ones, and within 25% four times in five, though small ones can be far off."}, "notes": ["The gradients are for atoms at rest. Vzz is the tensor's principal value of largest size. A coupling is the size of eQVzz/h, for the isotope's tabulated quadrupole moment Q (Stone, IAEA, INDC(NDS)-0833, 2021). A site's number counts its element's sites in the structure's order.", "Spin–orbit coupling is left out, which can move the gradients at and beside Ta. In our tests it moved some heavy elements' by next to nothing, and Bi's in Bi₂Se₃ by over half."], "caution": "Some of these results are doubtful; see the notes after them.", "values": {"sites": {"Ta": {"Vzz_1e21_V_per_m2": -15.9, "asymmetry": 0.0, "isotope": "181Ta", "quadrupole_coupling_size_MHz": 1220, "highest_NQR_line_MHz": 261}, "S1": {"Vzz_1e21_V_per_m2": -1.07, "asymmetry": 0.0, "Vzz_axis": "along c", "isotope": "33S", "quadrupole_coupling_size_MHz": 1.8, "highest_NQR_line_MHz": 0.898}, "S2": {"Vzz_1e21_V_per_m2": -0.94, "asymmetry": 0.0, "Vzz_axis": "along c", "isotope": "33S", "quadrupole_coupling_size_MHz": 1.58, "highest_NQR_line_MHz": 0.791}}}, "structure": {"cell": {"a": 3.365, "c": 36.175}, "sites": [["Ta", "6c", 0, 0, 0.0824], ["S", "6c", 0, 0, 0.2088], ["S", "6c", 0, 0, 0.3738]], "relaxed_in": "r²SCAN+rVV10", "starting_structure": "a calculated one from the Materials Project"}, "ground_state": {"method": "r²SCAN+rVV10", "program": "dft", "energy_above_hull_meV_per_atom": 26, "magnetic_order": "none"}, "notes_on_the_results": {"notes": ["By Löwdin's projections, S1's p orbital along the axis of Vzz holds 1.54 electrons, and the two across it 1.46 each on average; S2's p orbital along the axis of Vzz holds 1.53 electrons, and the two across it 1.47 each on average. These counts move charge from anions to cations, so they compare only between sites with like neighbours, and to about 0.03 electron. So small an imbalance says little about the gradient.", "At Ta, a coarser mesh of k-points may change the gradient by up to a quarter, or by 0.04 × 10²¹ V/m² where it is small.", "The remaining notes are on the crystal's structure and ground state.", "The crystal lies 26 meV per atom above another structure of this formula, a measured one (COD 9007815) in space group P6_3/mmc."]}, "run_times": {"this_property": ["r²SCAN+rVV10 single point with electric field gradients, 2 runs (6 atoms): 5 s (3,456 k-points) and 7 s (2,000 k-points) on 16 vCPUs (AMD EPYC).", "r²SCAN+rVV10 single point (6 atoms, 1,024 k-points): 9 s on 4 vCPUs (AMD EPYC).", "Together these used 3.8 vCPU-minutes."]}}